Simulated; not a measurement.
{"formula": "NaTlSO4", "space_group": "P31c", "property": "refractive index and optical absorption", "method": {"name": "r²SCAN by independent particles, moved to HSE06's gap, without excitons, local fields, phonons or spin–orbit coupling", "program": "dft", "known_error": "In our tests on 54 crystals with direct gaps over 1.2 eV, it missed the refractive index measured below the gap by 3% on average, while Abbe numbers were about a quarter too high, and absorption near the edge was often only half the measured."}, "notes": ["If p, d or f levels of Tl form a band edge, spin–orbit coupling mixes them, which can brighten a weak or forbidden transition, though not one that parity forbids, and can shrink the spread between polarisations.", "The onsets share the error of HSE06's gap. In our tests on 56 compounds of Tl, Pb or Bi, HSE06 without spin–orbit coupling missed the measured gap by 0.5 eV on average, and was usually too wide.", "The remaining notes are on the crystal's structure and ground state.", "The gap in r²SCAN is typically 20 to 30% too narrow, by our tests.", "With spin–orbit coupling a gap in r²SCAN is usually too narrow, so it needn't be nearer the real one than the gap without."], "caution": "Some of these results are doubtful; see the notes after them.", "structure": {"cell": {"a": 5.42, "c": 9.541}, "sites": [["Na", "2b", "1/3", "2/3", 0], ["Tl", "2a", 0, 0, 0.2212], ["S", "2b", "1/3", "2/3", 0.3866], ["O", "2b", "1/3", "2/3", 0.2309], ["O", "6c", 0.0979, 0.3895, 0.4373]], "relaxed_in": "r²SCAN", "starting_structure": "a calculated one, made by putting other elements into a structure from the Materials Project or the Crystallography Open Database and relaxing it with the learned potential PET-OMat"}, "values": {"refractive_index_at_long_wavelengths": 1.65, "electronic_permittivity": 2.73, "refractive_index_at_589_nm": 1.68, "refractive_index_at_589_nm_by_polarisation": {"across c": 1.68, "along c": 1.67}, "birefringence_at_long_wavelengths": 0.008, "birefringence_at_589_nm": 0.01, "abbe_number": 41, "onset_of_direct_absorption_at_1_per_μm_eV": 5.88, "onset_above_band_gap_eV": 0.26, "onset_of_direct_absorption_at_10_per_μm_eV": 6.17, "direct_absorption_at_589_nm_per_μm": 0, "efficiency_of_an_ideal_solar_cell_0.5_μm_thick_by_direct_absorption_percent": 0.0}, "ground_state": {"method": "r²SCAN", "program": "dft", "energy_above_hull_meV_per_atom": 27, "magnetic_order": "none"}, "notes_on_the_results": {"notes": ["Every transition is moved up by 0.96 eV, which makes the least direct gap 5.66 eV, as in HSE06. The band gap in HSE06 is 5.62 eV, and without phonons nothing is absorbed between the two.", "The transition across r²SCAN's least direct gap, at M, is weak: its Kane energy 2|p|²/m is 0.08 eV, as a mean over polarisations (0.03 across c and 0.18 along c). The first transition at that point whose mean Kane energy is 1 eV or more lies 0.88 eV higher.", "Some polarisation reaches 1 per μm at 5.88 eV, and at 6.01 eV all of them do, a spread of 0.13 eV. By axis, it is first reached at 5.88 eV across c and 6.01 eV along c.", "Up to 13 eV, the mean ε₂, smoothed by 0.1 eV, has peaks of 4.2 at 7.6 eV, 4.6 at 8.4 eV, 1.9 at 10.2 eV and 2.4 at 11.3 eV.", "Spin–orbit coupling, which is left out, narrows the least direct gap by 0.21 eV, and may move the onsets by as much."]}, "run_times": {"this_property": ["HSE06 single point with band energies (14 atoms, 32 k-points, bands at 1 k-point): 14 s on 16 vCPUs (AMD EPYC).", "r²SCAN single point with independent-particle optics (14 atoms, 75 k-points, 101 bands, k·p interpolation between the k-points): 38 s on 4 vCPUs (Intel Xeon).", "r²SCAN single point with independent-particle optics (14 atoms, 75 k-points, 1 k-point for the optics, 30 empty bands): 16 s on 4 vCPUs (Intel Xeon).", "Together these used 7.3 vCPU-minutes."]}}